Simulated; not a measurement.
{"material": "amorphous Zr₀.₈Sc₀.₂O₁.₉ on GaN", "family": "amorphous insulators on GaN and silicon carbide", "design": {"channel": "GaN", "host": "Zr", "guest": "Sc", "share": 0.2, "nitrogen": 0}, "what": "one cell of amorphous Zr₀.₈Sc₀.₂O₁.₉", "formula": "Sc6Zr24O57", "method": "Quenched from the melt with the learned potential PET-MAD, which also gave the vibrations, and relaxed with its cell in r²SCAN (our DFT code). The gap with vibrations is from one snapshot, so its difference from the gap at rest is noisy. A gap is at Γ. It passes over one filled level for every 20 anions, and up to as many empty ones that are spread over fewer than ten atoms. The optical permittivity is from r²SCAN in VASP.", "check_against_measurements": {"summary": "Barriers for holes were compared with 18 photoemission values from three groups, mostly of simple oxides on GaN. A change of insulator within one group's values was 0.63 eV off, against 1.03 eV for predicting no change, but among the metal oxides alone it was hardly better than predicting no change. Barriers for electrons failed the same check (1.6 eV off, no better than no change), and oxynitrides, the interface's own dipole and the other properties are unchecked.", "properties": {"barrier for holes": {"bar": "missed, with an error in a change of 0.63 eV, where 0.5 was allowed and predicting no change gives 1.03", "least_change_taken_as_resolved": "0.65 eV"}}, "failed": {"barrier for electrons": "an error in a change of 1.63 eV, against a bar of 0.50 and 1.60 for predicting no change"}}, "known_limit": "Against 12 measured cases on GaN and SiC, ten of this method's conduction edges were within about 0.8 eV, as often high as low. MgO's was about 3 eV too low, and that of an oxide of Al and Ti 1.5 eV too high. So a change in the barrier for electrons between insulators was no better than predicting none.", "caveats": ["By our own rule, a cell is partly crystallised if its cations' strongest Bragg peak is over half a perfect crystal's. Glassy ones have 0.15 to 0.4 of it, and some lie between.", "The hybrid's gaps of these glasses can miss those of real films by about 2 eV either way. Silica's is 9.9 eV against a measured 8.9 (Afanas'ev and Stesmans, 2000), and MgO's barriers on GaN are 2.3 eV for holes and 0.1 for electrons, against a measured 1.2 and 2.8 (Supardan and colleagues, 2019)."], "quench_ps": 13.8, "partly_crystallised": true, "density_g_cm3": 5.122, "optical_permittivity_zz": 4.576, "gap_ev": {"r2scan": 4.177, "hse06": 5.274, "dielectric_dependent_pbe0": 5.741, "dielectric_dependent_pbe0_with_vibrations": 5.524}, "cations": {"Sc": {"anions_around": 6.167, "median_bond_angstrom": 2.106}, "Zr": {"anions_around": 6.583, "median_bond_angstrom": 2.134}}, "largest_force_left_ev_angstrom": 0.042, "structure_from_learned_potential": {"lattice_angstrom": [[10.315, 0.0, 0.0], [0.0, 10.315, 0.0], [0.0, 0.0, 10.315]], "sites_fractional": [["Zr", 0.7063, 0.5328, 0.1839], ["O", 0.3817, 0.7189, 0.965], ["Zr", 0.72, 0.0349, 0.8806], ["Zr", 0.3414, 0.1033, 0.8601], ["O", 0.5156, 0.7108, 0.7386], ["Sc", 0.9966, 0.633, 0.7457], ["Zr", 0.0273, 0.6842, 0.4162], ["O", 0.841, 0.2379, 0.4747], ["O", 0.6549, 0.9609, 0.6883], ["Sc", 0.1678, 0.8936, 0.6546], ["Zr", 0.3233, 0.6499, 0.7796], ["O", 0.152, 0.7663, 0.8126], ["Zr", 0.9895, 0.1543, 0.7385], ["O", 0.6524, 0.8419, 0.9247], ["O", 0.1688, 0.8068, 0.3461], ["O", 0.0071, 0.507, 0.9181], ["O", 0.3947, 0.4858, 0.6384], ["O", 0.8296, 0.3629, 0.1995], ["O", 0.3166, 0.9694, 0.0241], ["Zr", 0.1744, 0.4213, 0.5641], ["O", 0.5646, 0.6667, 0.119], ["Sc", 0.8528, 0.8717, 0.1914], ["O", 0.3158, 0.3387, 0.4497], ["O", 0.008, 0.0121, 0.5616], ["O", 0.8201, 0.6779, 0.1239], ["Zr", 0.925, 0.1947, 0.0936], ["Zr", 0.8402, 0.8843, 0.5841], ["O", 0.7898, 0.7091, 0.6664], ["O", 0.7852, 0.172, 0.7333], ["O", 0.1978, 0.566, 0.4252], ["O", 0.3504, 0.4857, 0.894], ["Zr", 0.5788, 0.9383, 0.3461], ["O", 0.9242, 0.0697, 0.2583], ["O", 0.3915, 0.8448, 0.2377], ["Zr", 0.3781, 0.1768, 0.3618], ["Zr", 0.5025, 0.3836, 0.7765], ["O", 0.6937, 0.5115, 0.3757], ["Zr", 0.4143, 0.5506, 0.0797], ["O", 0.7273, 0.1925, 0.0196], ["O", 0.4542, 0.026, 0.4844], ["O", 0.1989, 0.0796, 0.3343], ["O", 0.0632, 0.331, 0.3735], ["O", 0.2248, 0.2544, 0.8159], ["O", 0.8752, 0.8115, 0.3868], ["O", 0.0541, 0.8096, 0.112], ["Zr", 0.8727, 0.4121, 0.3994], ["Sc", 0.2067, 0.4119, 0.2596], ["O", 0.164, 0.528, 0.7259], ["Zr", 0.1976, 0.9444, 0.1827], ["O", 0.4046, 0.5498, 0.2936], ["O", 0.5653, 0.4161, 0.1135], ["O", 0.3541, 0.2885, 0.1986], ["O", 0.0813, 0.2503, 0.5997], ["O", 0.975, 0.5179, 0.5435], ["O", 0.6329, 0.5034, 0.8679], ["O", 0.2078, 0.5347, 0.1013], ["Zr", 0.014, 0.142, 0.4148], ["O", 0.4973, 0.0809, 0.2272], ["O", 0.3513, 0.9566, 0.7303], ["Sc", 0.0009, 0.6192, 0.0779], ["O", 0.6288, 0.3768, 0.6181], ["O", 0.8952, 0.9581, 0.7749], ["O", 0.4975, 0.1873, 0.7169], ["Zr", 0.0228, 0.9013, 0.927], ["O", 0.1304, 0.0232, 0.8043], ["O", 0.4389, 0.2669, 0.9409], ["O", 0.6639, 0.8963, 0.1806], ["O", 0.307, 0.7588, 0.587], ["Zr", 0.649, 0.1745, 0.5823], ["Zr", 0.342, 0.7113, 0.3858], ["O", 0.9759, 0.5592, 0.2772], ["O", 0.5317, 0.0445, 0.9566], ["Zr", 0.4905, 0.8715, 0.6287], ["Zr", 0.7004, 0.6808, 0.8349], ["Zr", 0.1502, 0.3826, 0.9452], ["O", 0.5585, 0.2564, 0.415], ["Sc", 0.5166, 0.4365, 0.468], ["O", 0.0918, 0.3123, 0.1179], ["O", 0.86, 0.9863, 0.0174], ["O", 0.5278, 0.7759, 0.4518], ["O", 0.9798, 0.2454, 0.9071], ["Zr", 0.4945, 0.8614, 0.0524], ["O", 0.9081, 0.7277, 0.8962], ["O", 0.7212, 0.0047, 0.4624], ["O", 0.0211, 0.7703, 0.5989], ["Zr", 0.5433, 0.2198, 0.0908], ["O", 0.0881, 0.0511, 0.0628]]}, "structure_after_r2scan": {"lattice_angstrom": [[10.078, -0.14, -0.318], [-0.14, 10.54, 0.171], [-0.318, 0.171, 10.303]], "sites_fractional": [["Zr", 0.7079, 0.5496, 0.2002], ["O", 0.3874, 0.71, 0.9664], ["Zr", 0.7157, 0.0196, 0.8786], ["Zr", 0.3496, 0.0981, 0.8581], ["O", 0.5142, 0.7175, 0.7463], ["Sc", 0.9951, 0.6344, 0.7431], ["Zr", 0.0109, 0.675, 0.4117], ["O", 0.8498, 0.2258, 0.5123], ["O", 0.6585, 0.9534, 0.6867], ["Sc", 0.1664, 0.8936, 0.6512], ["Zr", 0.3282, 0.643, 0.7813], ["O", 0.1622, 0.7654, 0.8063], ["Zr", 0.9753, 0.1465, 0.7145], ["O", 0.6636, 0.8261, 0.9376], ["O", 0.1632, 0.8046, 0.348], ["O", 1.0, 0.5068, 0.9047], ["O", 0.3835, 0.4872, 0.6407], ["O", 0.7759, 0.3485, 0.2268], ["O", 0.3045, 0.9458, 0.017], ["Zr", 0.1786, 0.4205, 0.5664], ["O", 0.5632, 0.6782, 0.1517], ["Sc", 0.8625, 0.9069, 0.1981], ["O", 0.3135, 0.3398, 0.4483], ["O", 0.0118, 0.0081, 0.5523], ["O", 0.7908, 0.6024, 0.0377], ["Zr", 0.951, 0.1834, 0.0679], ["Zr", 0.8375, 0.8739, 0.5808], ["O", 0.7916, 0.704, 0.6785], ["O", 0.7766, 0.1624, 0.7458], ["O", 0.1843, 0.5646, 0.419], ["O", 0.3455, 0.4819, 0.913], ["Zr", 0.5756, 0.9494, 0.3436], ["O", 0.9265, 0.0825, 0.2537], ["O", 0.3917, 0.8538, 0.2428], ["Zr", 0.3832, 0.1961, 0.3472], ["Zr", 0.4842, 0.3653, 0.7893], ["O", 0.6921, 0.5162, 0.402], ["Zr", 0.4054, 0.5556, 0.0973], ["O", 0.7473, 0.1812, 0.0168], ["O", 0.4717, 0.0449, 0.4832], ["O", 0.2054, 0.0816, 0.3354], ["O", 0.0449, 0.3369, 0.369], ["O", 0.2683, 0.2723, 0.8175], ["O", 0.8675, 0.811, 0.3756], ["O", 0.0455, 0.8178, 0.1182], ["Zr", 0.8486, 0.3925, 0.4148], ["Sc", 0.1951, 0.4208, 0.2613], ["O", 0.1592, 0.5201, 0.73], ["Zr", 0.2053, 0.9385, 0.1898], ["O", 0.3993, 0.5561, 0.3087], ["O", 0.5609, 0.4376, 0.1206], ["O", 0.3394, 0.3159, 0.1965], ["O", 0.1026, 0.2413, 0.5963], ["O", 0.9684, 0.5126, 0.5377], ["O", 0.6108, 0.4991, 0.8551], ["O", 0.1944, 0.5501, 0.1075], ["Zr", 0.0323, 0.1462, 0.4133], ["O", 0.507, 0.1051, 0.2235], ["O", 0.3476, 0.9631, 0.7161], ["Sc", 0.9893, 0.6194, 0.0591], ["O", 0.6156, 0.3607, 0.6317], ["O", 0.9047, 0.9527, 0.7627], ["O", 0.4912, 0.1736, 0.7239], ["Zr", 0.0426, 0.9025, 0.9231], ["O", 0.138, 0.0323, 0.7985], ["O", 0.4828, 0.2511, 0.9613], ["O", 0.6675, 0.9147, 0.1811], ["O", 0.3021, 0.7567, 0.5865], ["Zr", 0.6348, 0.1699, 0.5871], ["Zr", 0.3371, 0.7123, 0.3921], ["O", 0.9238, 0.573, 0.2629], ["O", 0.5282, 0.0155, 0.9375], ["Zr", 0.4855, 0.8724, 0.6303], ["Zr", 0.7059, 0.6666, 0.8525], ["Zr", 0.1524, 0.3897, 0.9297], ["O", 0.5669, 0.273, 0.4102], ["Sc", 0.517, 0.4425, 0.4793], ["O", 0.0777, 0.3285, 0.1079], ["O", 0.8772, 0.9848, 0.0054], ["O", 0.5253, 0.7896, 0.4578], ["O", 0.0062, 0.2421, 0.8807], ["Zr", 0.4966, 0.8541, 0.0501], ["O", 0.9319, 0.7357, 0.8968], ["O", 0.7289, 0.0029, 0.4603], ["O", 0.0169, 0.765, 0.5881], ["Zr", 0.6026, 0.2496, 0.1189], ["O", 0.1049, 0.0604, 0.0655]]}, "run_times": ["r²SCAN and HSE06 on the channel's crystal in our DFT code (4 atoms): 11 s on 16 vCPUs (Intel Xeon).", "melt, quench and vibrations of the glass with PET-MAD, 6 runs (87 atoms): 1,671 to 1,768 s each on 4 vCPUs (AMD EPYC).", "r²SCAN relaxation of the glass in our DFT code, 6 runs (87 atoms): 64 to 250 s each on 16 vCPUs (AMD EPYC, Intel Xeon).", "levels of the glass in our DFT code, once with HSE06 and twice with dielectric-dependent PBE0, 6 runs (87 atoms): 143 to 413 s each on 16 vCPUs (AMD EPYC).", "melt and quench of the insulator on the channel with PET-MAD, 10 runs (293 atoms): 1,085 to 1,841 s each on 16 vCPUs (AMD EPYC, Intel Xeon).", "r²SCAN relaxation of the stack in our DFT code, 10 runs (383 atoms): 348 to 1,406 s each on 16 vCPUs (AMD EPYC, Intel Xeon)."]}